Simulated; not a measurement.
{"formula": "WO3", "space_group": "Pm-3m", "property": "Seebeck coefficient against doping and temperature", "of": {"carriers": "holes"}, "method": {"name": "Boltzmann equation at a constant relaxation time, on HSE06's bands with spin–orbit coupling, as our own script fitted them to its levels and r²SCAN's", "program": "The DFT code and BoltzTraP2 26.3.1", "known_error": "In our tests on 16 doped crystals with gaps under 1 eV in r²SCAN, it missed 66 measured coefficients by 20 μV/K in the median, and nine in ten by under 70."}, "notes": ["BoltzTraP2 interpolated the bands from 156 k-points that symmetry leaves distinct, and misses further points near the edges by about 1 meV.", "Each mass is that of one parabolic band with as many holes and the same conductivity or Seebeck coefficient.", "While one sign of carrier conducts, the coefficient depends on how the relaxation time changes with energy, and not on its length. The second set of values has scattering in proportion to the density of states, which in doped crystals missed measurements by more, nearly always falling short, and sometimes had the wrong sign.", "Doping only moves the Fermi level in the static crystal's bands, which is crude at 10²¹ per cm³. Phonon drag and polarons are left out, and whether the crystal can be so doped or so heated isn't calculated.", "The remaining notes are on the crystal's structure and ground state.", "With spin–orbit coupling a gap in r²SCAN is usually too narrow, so it needn't be nearer the real one than the gap without."], "caution": "Some of these results are doubtful; see the notes after them.", "values": {"net_doping_per_cm3": [1e+18, 1e+19, 1e+20, 1e+21], "seebeck_coefficient_microvolt_per_K": {"300 K": [765, 566, 368, 170], "600 K": [823, 624, 426, 228], "900 K": [848, 658, 460, 262]}, "seebeck_coefficient_with_scattering_by_density_of_states_microvolt_per_K": {"300 K": [754, 556, 359, 167], "600 K": [819, 621, 422, 225], "900 K": [698, 653, 457, 258]}, "conductivity_over_relaxation_time_1e18_per_ohm_m_s": {"300 K": [0.015, 0.15, 1.5, 15], "600 K": [0.015, 0.15, 1.5, 15], "900 K": [0.015, 0.15, 1.5, 15]}, "undoped_seebeck_coefficient_microvolt_per_K": {"900 K": -651}, "undoped_seebeck_coefficient_with_scattering_by_density_of_states_microvolt_per_K": {"900 K": -823}, "undoped_conductivity_over_relaxation_time_1e18_per_ohm_m_s": {"900 K": 0.0027}, "undoped_carriers_of_each_sign_per_cm3": {"900 K": 2.6e+16}, "fermi_level_below_the_valence_band_top_eV": {"300 K": [-0.17, -0.11, -0.05, 0.02], "600 K": [-0.38, -0.26, -0.14, -0.01], "900 K": [-0.61, -0.43, -0.25, -0.06]}, "conductivity_mass_in_electron_masses": {"300 K": [1.9, 1.9, 1.9, 1.9], "600 K": [1.9, 1.9, 1.9, 1.9], "900 K": [1.9, 1.9, 1.9, 1.9]}, "seebeck_mass_in_electron_masses": {"300 K": [8.2, 8.2, 8.1, 7.4], "600 K": [6.4, 6.4, 6.4, 6.1], "900 K": [5.5, 5.6, 5.5, 5.4]}, "highest_power_factor_over_relaxation_time_1e10_W_per_m_K2_s": {"300 K": 44, "600 K": 77, "900 K": 100}, "doping_at_that_power_factor_per_cm3": {"300 K": 1e+21, "600 K": 1e+21, "900 K": 1e+21}, "seebeck_coefficient_at_that_power_factor_microvolt_per_K": {"300 K": 170, "600 K": 228, "900 K": 262}, "gap_of_these_bands_eV": 1.51}, "structure": {"cell": {"a": 3.796}, "sites": [["W", "1a", 0, 0, 0], ["O", "3d", 0.5, 0, 0]], "relaxed_in": "r²SCAN", "starting_structure": "a calculated one from the Materials Project"}, "ground_state": {"method": "r²SCAN", "program": "dft", "energy_above_hull_meV_per_atom": 45, "magnetic_order": "none"}, "notes_on_the_results": {"notes": ["The bands are r²SCAN's, corrected by a fit to HSE06's own levels at 62 k-points. Near the edges the fit misses a point that is left out of it by about 4 meV, on average.", "The bands have a gap of 1.51 eV, against a gap of 0.75 eV in r²SCAN with spin–orbit coupling.", "Within 0.3 eV of their top, the valence bands have maxima at R (one valley, shared by 2 bands) and at R (one valley, 0.02 eV lower). Valleys with a barrier of under 15 meV between them count as one.", "At 900 K and light doping, the undoped crystal's own electrons and holes shrink the second set's values, which then hang on the gap.", "The undoped values hang on the gap, and the coefficient above all on the assumption that electrons and holes have the same relaxation time. At 900 K they hold only for a perfect crystal, since a real one's defects can outnumber so few carriers. At 900 K the coefficient can be tens of μV/K off, since the sums count no state over 18 kT from the Fermi level. At 300 and 600 K the gap is too wide for the sums to give them.", "The highest power factor is sought among the dopings of 10¹⁷ to 10²¹ per cm³ that give the coefficient the carriers' own sign, and leave the Fermi level within 0.5 eV of the gap. At 300, 600 and 900 K it is still rising at one of those limits.", "The remaining notes are on the crystal's structure and ground state.", "The crystal lies 45 meV per atom above another structure of this formula, a measured one (COD 2106293) in space group P-1.", "At its size, the gap in r²SCAN is typically 20 to 40% too narrow, by our tests, and can be under half the real one."]}, "run_times": {"this_property": ["r²SCAN+SOC single point with band energies, 7 runs (4 atoms, 500 k-points): from 5 s (bands at 4 k-points) to 9 s (bands at 103 k-points) on 4 vCPUs (AMD EPYC), summing to 49 s.", "Gaussian-process model of a hybrid's correction to the bands, 3 runs: 1 to 2 s each on 4 vCPUs (AMD EPYC), summing to 5 s.", "HSE06+SOC single point with band energies, 2 runs (4 atoms, 128 k-points, light settings): 15 s (bands at 28 k-points) and 15 s (bands at 20 k-points) on 16 vCPUs (AMD EPYC).", "BoltzTraP2, band interpolation and Boltzmann transport (4 atoms, 6 bands, 156 irreducible k-points): 22 s on 4 vCPUs (AMD EPYC).", "BoltzTraP2, band interpolation and search for valleys (4 atoms, 6 bands, 156 irreducible k-points): 22 s on 4 vCPUs (AMD EPYC).", "Together these used 15 vCPU-minutes."]}}